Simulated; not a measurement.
{"formula": "SnCl4·2H2O", "space_group": "Pbcn", "property": "band gap", "method": {"name": "HSE06, without phonons or spin–orbit coupling, but for the values that name the coupling", "program": "dft", "known_error": "In our tests on crystals of molecules or rare-gas atoms, HSE06's gap was 2 to 4.6 eV narrower than our G₀W₀'s and 3.8 narrower than one measured band gap, though 0.3 above one edge of absorption."}, "notes": ["The change that spin–orbit coupling makes to the gap is from HSE06 made self-consistent with it."], "structure": {"cell": {"a": 9.171, "b": 7.114, "c": 11.02}, "sites": [["Sn", "4c", 0, 0.06, 0.25], ["O", "8d", 0.0743, 0.1697, 0.6364], ["H", "8d", 0.0218, 0.2007, 0.5615], ["H", "8d", 0.1793, 0.1847, 0.6228], ["Cl", "8d", 0.0857, 0.2916, 0.1026], ["Cl", "8d", 0.2253, 0.0276, 0.3496]], "relaxed_in": "r²SCAN+rVV10", "starting_structure": "a calculated one from the Materials Project"}, "values": {"band_gap_eV": 4.28, "gap_type": "direct", "valence_top_at": "Γ", "conduction_bottom_at": "Γ", "least_direct_gap_eV": 4.28, "band_gap_with_spin_orbit_eV": 4.28, "least_direct_gap_with_spin_orbit_eV": 4.28}, "ground_state": {"method": "r²SCAN+rVV10", "program": "dft", "energy_above_hull_meV_per_atom": 0, "band_gap_eV": 3.38, "band_gap_with_spin_orbit_eV": 3.38, "magnetic_order": "none"}, "run_times": {"this_property": ["HSE06 single point, 2 runs (44 atoms): 86 s (8 k-points) and 2.0 min (12 k-points) on 32 vCPUs (AMD EPYC).", "HSE06+SOC single point (44 atoms, 8 k-points): 24 min on 32 vCPUs (AMD EPYC).", "Together these used 14 vCPU-hours."]}}